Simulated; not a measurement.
{"formula": "ScAl3N4", "space_group": "Cm", "property": "electronic permittivity and Born charges", "method": {"name": "HSE06 perturbation theory, with the ions held, on the structure from r²SCAN", "program": "dft", "known_error": "In our tests of HSE06 on 19 crystals without moments, the electronic permittivity was typically 2% from the measured one, and at worst 35% too low."}, "notes": ["The indices and the reflectance, at normal incidence, hold well below the gap and above the vibrations, and the polarisability is by Clausius and Mossotti's relation. A single permittivity is a mean over directions, and the single index and the reflectance follow from the mean electronic permittivity. The principal indices are listed lowest first, and the birefringence is their spread.", "Tensors have x along a and y in the plane of a and b, and a Born tensor is that of the atom at its site's listed position, with a row for each direction of the field. An element's sites are numbered in the structure's order.", "The structure's stability wasn't tested in HSE06.", "The remaining notes are on the crystal's structure and ground state.", "The gap in r²SCAN is typically 20 to 30% too narrow, by our tests."], "values": {"electronic_permittivity": 4.63, "refractive_index": 2.15, "principal_refractive_indices": [2.132, 2.145, 2.181], "birefringence": 0.049, "reflectance_below_the_gap": 0.134, "electronic_polarisability_Å3_per_formula_unit": 11.9, "electronic_permittivity_tensor": [[4.65, 0, 0.11], [0, 4.6, 0], [0.11, 0, 4.65]], "born_charges_e": [{"site": "Sc", "mean": 2.98, "tensor": [[2.89, 0, 0.12], [0, 3.1, 0], [0.11, 0, 2.96]]}, {"site": "Al1", "mean": 2.63, "tensor": [[2.76, 0, 0.04], [0, 2.58, 0], [0.03, 0, 2.54]]}, {"site": "Al2", "mean": 2.73, "tensor": [[2.76, 0, 0.02], [0, 2.6, 0], [-0.03, 0, 2.82]]}, {"site": "Al3", "mean": 2.65, "tensor": [[2.7, 0, 0.14], [0, 2.54, 0], [0.18, 0, 2.72]]}, {"site": "N1", "mean": -2.77, "tensor": [[-2.81, 0, 0.05], [0, -2.58, 0], [0.09, 0, -2.92]]}, {"site": "N2", "mean": -2.66, "tensor": [[-2.74, 0, -0.1], [0, -2.53, 0], [-0.17, 0, -2.7]]}, {"site": "N3", "mean": -2.86, "tensor": [[-2.65, 0, -0.06], [0, -3.15, 0], [-0.01, 0, -2.78]]}, {"site": "N4", "mean": -2.71, "tensor": [[-2.93, 0, -0.21], [0, -2.56, 0], [-0.2, 0, -2.63]]}]}, "structure": {"cell": {"a": 11.564, "b": 3.205, "c": 5.596, "beta": 118.94}, "sites": [["Sc", "2a", 0, 0, 0], ["Al", "2a", 0.2402, 0, 0.8994], ["Al", "2a", 0.4946, 0, 0.4882], ["Al", "2a", 0.7479, 0, 0.4151], ["N", "2a", 0.052, 0, 0.6956], ["N", "2a", 0.3007, 0, 0.2941], ["N", "2a", 0.5628, 0, 0.2479], ["N", "2a", 0.7946, 0, 0.7943]], "relaxed_in": "r²SCAN", "starting_structure": "an ordered model of a disordered alloy, made by putting other elements into a structure from the Materials Project or the Crystallography Open Database and relaxing it with the learned potential PET-OMat"}, "ground_state": {"method": "r²SCAN", "program": "dft", "energy_above_hull_meV_per_atom": 157, "magnetic_order": "none"}, "run_times": {"this_property": ["HSE06 single point (8 atoms, 36 k-points): 6 s on 16 vCPUs (AMD EPYC).", "HSE06 DFPT permittivity and Born charges with their ground state (8 atoms, 36 k-points): 2.0 min on 16 vCPUs (AMD EPYC).", "HSE06 DFPT permittivity and Born charges with their ground state (8 atoms, 135 k-points, 240-point k-mesh for the field's response in a reduced basis, 48-point k-mesh for the exact exchange in that response): 8.5 min on 32 vCPUs (AMD EPYC).", "Together these used 5.1 vCPU-hours."]}}